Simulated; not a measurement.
{"title": "The residual resistivity of NiSi (MnP type) with Ge on sites of Si, 6.2 for each 100 of all its sites, which is 12% of its Si sites", "composition, at.%": {"Ni": 50.0, "Si": 43.8, "Ge": 6.2}, "the perfect crystal": "NiSi (MnP type), Pnma (62)", "series": ["The residual resistivity of NiSi (MnP type) with Ge on sites of Si", "The residual resistivity of NiSi (MnP type) with defects, about 6 for each 100 of all the crystal's sites", "The residual resistivity of silicides with Ge on sites of Si, about 6 for each 100 of all the crystal's sites"], "method": "The Kubo–Greenwood formula, summed by our own script on the levels and velocities of plane-wave PAW DFT in VASP 6.6.1, in r²SCAN, PBEsol and LDA, all on structures that PBEsol relaxed at 400 eV on 2×2×2 k-points. Each method has one self-consistent run on each cell, on 8 other inequivalent k-points, at 400 eV, with a Gaussian smearing of 0.1 eV and the PBE PAW datasets Si, Ni and Ge. These cells have no spin, since PBEsol, begun with parallel moments, had kept none over 0.15 μB by the end of its relaxation, though its iterations can lose weak ones. A periodic cell conducts perfectly by itself, so each one's conductivity, as a mean over directions, was summed with an added scattering rate η of 0.1 to 0.5 eV (a Lorentzian's half width), and fitted to 1/(ρ + aη) + cη. The result is the cells' mean ρ, and the extrapolation is our own. The atoms are at rest, so it leaves out phonons, as well as grain boundaries, surfaces, spin–orbit coupling and localisation beyond the cell.", "structures found by": "Three supercells of different shapes each had 96 Ni and 96 Si sites. In each, 12 random Si atoms were replaced by Ge. Each cell was shaken and relaxed on the learned potential PET-MAD, and PBEsol then relaxed its atoms and its cell. The disorder is frozen in, and wasn't annealed. We didn't calculate whether the crystal would hold so much, or would hold it in this form, so a real film may instead have other defects, clusters or a second phase.", "our tests": "We compared about 680 of our results with about 3 defects for each 100 sites, in PBEsol, with the dilute limit by another method and program, which they needn't match exactly. In hosts with ample carriers, about 530 defects with no spin gave a median of 0.99 times that limit, with four fifths between 0.78 and 1.22 times, and all between 0.3 and 2.5. Another 70 weak scatterers, whose limit is under 5 µΩ·cm, gave 0.8 to 2.3 times, and 34 that were run with spin 0.2 to 1.9. In semimetals and other hosts with few carriers, 46 gave 0.1 to 3.3 times. That leaves out the cases that we call unresolved and ten whose guests lay in another place, and no larger amount was compared. The functionals share these errors, so their spread is no bound on them.", "lab check": "This method narrowly passed its lab check on crystals. r²SCAN (or PBEsol, for three with moments) was off by a factor of 1.32 on average, where our limit for passing is 1.35, against the measured residual resistivities of 21 crystals with 2 to 26% of vacancies or solutes. It gave 0.6 to 1.3 times the measured value, but 3.5 times for one nitride whose perfect crystal is unstable. It put in the right order all ten pairs that differ only in amount, and whose measured values differ by over 20%. None had interstitials or exchanged atoms, and none was of NiAl, TiN, Ru, Mo, Rh or Ir.", "doubts": ["The perfect crystal should give zero, but gives 0.92 µΩ·cm in r²SCAN, 0.95 µΩ·cm in PBEsol and 0.94 µΩ·cm in LDA, as the fit can take low transitions between a crystal's own bands for scattering. This value may be too high by about as much.", "Some of these results are doubtful; see the notes after them."], "the methods' range, as % of their mean": 3, "each element's rough share of the states at the Fermi level within the atoms' spheres, in r²SCAN, %": {"Ni": 80, "Si": 17, "Ge": 4}, "the first cell": {"vectors, Å": [[0.0, 6.632, -11.213], [-10.348, -6.623, -5.602], [-10.348, 6.623, 5.601]], "atoms, Å": [["Si", -14.58, 0.83, -5.14], ["Si", -13.87, 2.47, -2.36], ["Si", -11.27, 2.48, -0.47], ["Si", -11.99, 0.83, -3.27], ["Si", -14.57, 0.85, 0.45], ["Si", -11.29, 9.12, -6.06], ["Si", -11.98, 7.47, -8.87], ["Si", -13.86, 5.81, -7.94], ["Si", -11.27, 5.78, -6.07], ["Si", -12.0, 4.14, -8.88], ["Si", -14.57, 4.15, -5.15], ["Si", -13.88, 5.79, -2.32], ["Si", -12.0, 4.13, -3.26], ["Si", -14.61, 4.12, 0.45], ["Si", -3.56, -0.85, -2.33], ["Si", -11.99, 4.14, 2.34], ["Si", -14.58, 7.45, -5.14], ["Si", -3.55, 2.52, -7.95], ["Si", -11.29, 9.13, -0.45], ["Si", -9.4, -2.47, -5.14], ["Si", -8.69, -0.82, -2.34], ["Si", -6.11, 5.82, -11.66], ["Si", -6.82, -2.46, -3.27], ["Si", -9.41, 0.83, -10.75], ["Si", -8.69, 2.48, -7.95], ["Si", -6.11, 2.48, -6.08], ["Si", -6.83, 0.83, -8.87], ["Si", -9.42, 0.82, -5.15], ["Si", -8.7, 2.46, -2.35], ["Si", -6.11, 2.49, -0.45], ["Si", -6.83, 0.83, -3.26], ["Si", -9.41, 0.82, 0.46], ["Si", -8.68, 9.1, -7.95], ["Si", -6.82, 7.45, -8.87], ["Si", -9.41, 4.15, -10.75], ["Si", -8.71, 5.78, -7.96], ["Si", -6.12, 5.81, -6.07], ["Si", -6.83, 4.14, -8.88], ["Si", -9.4, 4.12, -5.16], ["Si", -8.71, 5.81, -2.33], ["Si", -6.11, 5.79, -0.45], ["Si", -9.4, 4.1, 0.46], ["Si", -8.69, 5.79, 3.26], ["Si", -16.47, 5.83, -11.67], ["Si", -6.83, 4.14, 2.33], ["Si", -9.45, 7.45, -5.14], ["Si", -8.7, 9.12, -2.32], ["Si", -16.45, 2.5, -6.07], ["Si", -6.84, 7.45, -3.24], ["Si", -9.39, 7.47, 0.49], ["Si", -19.04, 2.52, -2.34], ["Si", -16.46, 2.48, -0.48], ["Si", -9.39, 10.77, -5.15], ["Si", -19.05, 5.8, -7.94], ["Si", -16.44, 5.78, -6.04], ["Si", -4.24, 0.82, -5.15], ["Si", -3.54, 2.51, -2.33], ["Si", -4.27, 0.83, 0.48], ["Si", -13.88, 2.5, -13.54], ["Si", -11.27, 2.49, -11.68], ["Si", -12.0, 0.83, -14.47], ["Si", -4.26, 4.15, -10.75], ["Si", -3.52, 5.79, -7.94], ["Si", -11.29, -0.84, -11.66], ["Si", -1.66, 4.16, -8.86], ["Si", -4.26, 4.16, -5.14], ["Si", -13.87, -0.8, -7.95], ["Si", -11.27, -0.81, -6.06], ["Si", -12.0, -2.47, -8.86], ["Si", -14.58, -2.49, -5.13], ["Si", -13.85, -0.82, -2.35], ["Si", -11.28, 5.82, -11.66], ["Si", -12.0, -2.48, -3.27], ["Si", -14.56, 0.82, -10.78], ["Si", -13.85, 2.47, -7.94], ["Si", -11.28, 2.48, -6.08], ["Si", -11.99, 0.82, -8.86], ["Si", -9.39, -5.78, -5.11], ["Si", -6.12, 2.48, -11.67], ["Si", -17.18, 7.46, -8.87], ["Si", -9.42, -2.45, -10.76], ["Si", -8.69, -0.81, -7.95], ["Si", -6.11, -0.82, -6.07], ["Si", -17.17, 4.15, -3.26], ["Ni", -15.45, 0.82, -1.73], ["Ni", -12.97, 2.48, -4.56], ["Ni", -10.39, 2.48, -3.87], ["Ni", -12.88, 0.83, -1.06], ["Ni", -15.51, 7.42, -7.33], ["Ni", -12.96, 2.49, 1.02], ["Ni", -10.39, 2.48, 1.74], ["Ni", -12.87, 7.42, -6.63], ["Ni", -15.43, 4.14, -7.32], ["Ni", -12.95, 5.86, -10.14], ["Ni", -10.39, 5.8, -9.46], ["Ni", -12.88, 4.14, -6.67], ["Ni", -15.48, 4.14, -1.75], ["Ni", -12.99, 5.75, -4.57], ["Ni", -10.37, 5.74, -3.88], ["Ni", -12.92, 4.09, -1.07], ["Ni", -5.17, 4.18, -12.94], ["Ni", -13.04, 5.74, 1.06], ["Ni", -10.35, 5.75, 1.75], ["Ni", -12.91, 10.78, -6.65], ["Ni", -5.13, 0.83, -7.36], ["Ni", -13.01, 9.16, -4.58], ["Ni", -10.37, 9.17, -3.87], ["Ni", -12.94, 7.51, -1.05], ["Ni", -10.33, 4.2, -12.94], ["Ni", -7.8, -0.82, -4.55], ["Ni", -5.23, -0.82, -3.86], ["Ni", -7.7, 4.2, -12.24], ["Ni", -10.3, 0.83, -7.36], ["Ni", -7.81, 2.48, -10.16], ["Ni", -5.23, 2.48, -9.47], ["Ni", -7.71, 0.83, -6.67], ["Ni", -10.31, 0.82, -1.75], ["Ni", -7.82, 2.44, -4.58], ["Ni", -5.2, 2.45, -3.88], ["Ni", -7.71, 0.83, -1.05], ["Ni", -10.31, 7.46, -7.35], ["Ni", -7.8, 2.46, 1.06], ["Ni", -5.22, 2.49, 1.75], ["Ni", -7.76, 7.4, -6.68], ["Ni", -10.31, 4.13, -7.37], ["Ni", -7.81, 5.81, -10.15], ["Ni", -5.23, 5.79, -9.46], ["Ni", -7.72, 4.14, -6.67], ["Ni", -10.28, 4.1, -1.78], ["Ni", -7.83, 5.85, -4.58], ["Ni", -5.2, 5.86, -3.88], ["Ni", -7.73, 4.13, -1.04], ["Ni", -10.28, 10.72, -7.38], ["Ni", -7.83, 5.76, 1.02], ["Ni", -15.54, -0.85, -3.87], ["Ni", -7.73, 10.81, -6.68], ["Ni", -10.26, 7.51, -1.73], ["Ni", -7.85, 9.05, -4.54], ["Ni", -15.53, 2.39, -9.43], ["Ni", -7.71, 7.45, -1.04], ["Ni", -10.22, 7.46, 3.83], ["Ni", -18.16, 2.55, -4.57], ["Ni", -15.54, 2.53, -3.87], ["Ni", -18.07, 0.84, -1.04], ["Ni", -10.31, 10.76, -1.75], ["Ni", -18.17, 5.83, -10.18], ["Ni", -15.55, 5.89, -9.45], ["Ni", -18.07, 4.16, -6.64], ["Ni", -5.14, 0.84, -1.74], ["Ni", -2.66, 2.54, -4.57], ["Ni", -10.37, -4.08, -9.47], ["Ni", -2.63, 0.83, -1.05], ["Ni", -5.1, 7.41, -7.39], ["Ni", -13.01, -4.14, -4.51], ["Ni", -10.41, -4.13, -3.86], ["Ni", -12.88, 0.84, -12.27], ["Ni", -5.15, 4.15, -7.35], ["Ni", -2.67, 5.81, -10.12], ["Ni", -10.38, -0.83, -15.04], ["Ni", -2.55, 4.14, -6.66], ["Ni", -5.11, 4.15, -1.72], ["Ni", -12.97, -0.83, -10.16], ["Ni", -10.39, -0.81, -9.46], ["Ni", -12.91, -2.43, -6.67], ["Ni", -15.47, 4.2, -13.01], ["Ni", -12.97, -0.82, -4.55], ["Ni", -10.39, -0.82, -3.86], ["Ni", -12.86, 4.15, -12.3], ["Ni", -15.48, 0.82, -7.34], ["Ni", -12.94, 2.45, -10.15], ["Ni", -10.39, 2.48, -9.47], ["Ni", -12.89, 0.83, -6.65], ["Ni", -10.34, 0.79, -12.94], ["Ni", -7.79, -4.12, -4.57], ["Ni", -15.61, 2.48, 1.71], ["Ni", -7.7, 0.78, -12.24], ["Ni", -10.29, -2.42, -7.37], ["Ni", -7.8, -0.83, -10.15], ["Ni", -15.56, 5.8, -3.85], ["Ni", -7.71, -2.47, -6.66], ["Ge", -13.9, 9.1, -7.94], ["Ge", -14.55, 4.15, -10.71], ["Ge", -11.31, 5.8, -0.49], ["Ge", -11.29, 12.44, -6.09], ["Ge", -11.98, 7.46, -3.29], ["Ge", -6.14, 9.1, -6.11], ["Ge", -6.81, 4.15, -3.3], ["Ge", -17.16, 0.84, -3.3], ["Ge", -17.14, 4.13, -8.89], ["Ge", -11.31, -4.13, -6.1], ["Ge", -1.64, 0.83, -3.29], ["Ge", -8.71, 2.49, -13.51]]}, "notes_on_the_results": {"doubts": ["In r²SCAN, PBEsol and LDA a higher range of η moves the value by over 20%."]}, "run_times": ["relaxations with the learned potential PET-MAD, and not DFT, 4 runs (192 atoms): 35 to 1,318 s each on 4 vCPUs (AMD EPYC, Intel Xeon).", "PBEsol test for moments, in VASP, 4 runs (192 atoms): 892 to 1,572 s each on 32 vCPUs (AMD EPYC).", "PBEsol relaxation, in VASP, 4 runs (192 atoms): 1,233 to 1,715 s each on 32 vCPUs (AMD EPYC).", "r²SCAN single point with optical matrix elements, in VASP, 6 runs (192 atoms): 1,381 to 3,018 s each on 32 vCPUs (AMD EPYC, Intel Xeon).", "PBEsol single point with optical matrix elements, in VASP, 6 runs (192 atoms): 1,241 to 2,131 s each on 32 vCPUs (AMD EPYC, Intel Xeon).", "LDA single point with optical matrix elements, in VASP, 6 runs (192 atoms): 884 to 2,144 s each on 32 vCPUs (AMD EPYC, Intel Xeon)."]}